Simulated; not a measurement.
{"formula": "Y3Sc2Zn3", "space_group": "Immm", "property": "Bader charges", "method": {"name": "r²SCAN, with Bader's analysis of the density", "program": "our DFT code", "known_error": "In our tests on over 100 crystals, our DFT code's and VASP's mean charges of an element differed by 0.01 e in the median, and by about 0.3 e at most, in perchlorates, where our DFT code's match a calculation with all the electrons."}, "notes": ["Sites are numbered by element in the order of the structure's list, and are given only where an element's atoms differ by 0.05 e or more.", "A Bader charge is not an oxidation state: in a salt it's usually smaller, and in an alloy it also counts how the atoms share the space.", "Our own script averages the atoms' charges, and gives any maximum of the density on a bond between two like atoms of a non-metal or metalloid to those atoms.", "Electrons between the atoms, as in an electride, count as an atom's unless the density has a maximum there."], "caution": "Some of these results are doubtful; see the notes after them.", "structure": {"cell": {"a": 3.515, "b": 5.059, "c": 20.888}, "sites": [["Y", "2a", 0, 0, 0], ["Y", "4j", 0.5, 0, 0.3786], ["Sc", "4i", 0, 0, 0.2307], ["Zn", "2c", 0.5, 0.5, 0], ["Zn", "4j", 0.5, 0, 0.1233]], "relaxed_in": "r²SCAN", "starting_structure": "a calculated one from the Alexandria database"}, "values": {"mean_charges_e": {"Y": 1.4, "Sc": null, "Zn": -1.72}, "charges_of_unlike_sites_e": {"Y1": 1.48, "Y2": 1.35, "Zn1": -1.55, "Zn2": -1.81}, "mean_basin_volumes_Å3": {"Y": 18.4, "Sc": 18.3, "Zn": 29.5}, "electrons_outside_the_atoms_per_formula_unit": null}, "ground_state": {"method": "r²SCAN", "program": "our DFT code", "energy_above_hull_meV_per_atom": 29, "magnetic_order": "none"}, "notes_on_the_results": {"notes": ["The density has maxima away from the nuclei, whose 0.64 electrons per formula unit belong to no atom.", "Some are so faint that a small change of the density could remove them. Sc has +0.81 e with them and about +0.55 without, so its charge is not settled.", "The basins leave out 3% of the cell, where the density is under 0.001 electrons per bohr³ or belongs to no atom."]}, "run_times": {"this_property": ["Our DFT code, r²SCAN single point with Bader charges (8 atoms, 512 k-points): 40 s on 4 vCPUs (AMD EPYC)."]}}